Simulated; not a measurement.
{"formula": "La2TcO5", "space_group": "I4/m", "property": "relaxed structure and formation energy", "method": {"name": "r²SCAN", "program": "dft", "known_error": "On oxides and halides in our tests, it missed measured formation enthalpies by 0.07 eV per atom and volumes by 1% on average. Its competing phases and elements may have used any of our builds. Put on one zero, their energies agreed within 0.13 meV per atom in nine of ten, but about one magnetic run in fifty ended in another state."}, "notes": ["A learned potential took the relaxation's first steps, and DFT finished it. No distortion of lower symmetry was looked for, except any that an order of spins or orbitals brings, so the crystal may be unstable against one.", "The hull is built from a list of measured and predicted phases of these elements, in the same method. Most of those were relaxed by a learned potential and then loosely by DFT, which in a few left the potential's cell as it was.", "In our tests the cohesive energies of 22 transition metals missed by 0.4 eV per atom on average, and a compound carries its elements' errors in proportion.", "The density takes Tc's mass number as 98.", "A label such as O1 counts that element's sites, in the structure's order.", "The formation energy is relative to double hcp La, hcp Tc and O₂ molecules.", "Our list of phases has no other structure of this formula, so none was compared.", "Technetium has no stable isotope, so this crystal is radioactive."], "values": {"formation_energy_eV_per_atom": -3.009, "energy_above_hull_meV_per_atom": 0, "cohesive_energy_eV_per_atom": 6.55, "band_gap_eV": 0.99, "gap_is_direct": false, "least_direct_gap_eV": 1.01, "density_g_per_cm3": 6.34, "volume_Å3_per_atom": 14.92, "magnetic_order": "none", "dimensions_of_bonding": 3, "is_polar": false, "nearest_neighbours_Å": {"Tc–O": 1.92, "La–O": 2.41}, "neighbours": {"La": "8 O at 2.41 to 2.58 Å [LaO₈ cube]", "Tc": "4 O at 1.92 Å and 1 Tc at 2.18 Å [TcO₄, all to one side, with angles of 87 and 155°]", "O1": "4 La at 2.41 Å", "O2": "1 Tc at 1.92 Å and 3 La (1 at 2.54, 1 at 2.57 and 1 at 2.58 Å)"}, "shortest_distances_of_other_pairs_Å": {"La–Tc": 3.52, "La–La": 3.78}, "lowest_mixture_of_other_formulas": [{"formula": "La2Tc2O7", "space_group": "Fd-3m", "share_of_atoms": 0.688, "formation_energy_eV_per_atom": -2.683, "structure_is_by_analogy": true}, {"formula": "La2O3", "space_group": "P-3m1", "share_of_atoms": 0.312, "formation_energy_eV_per_atom": -3.683, "structure_is_from": "the Materials Project"}], "energy_above_that_mixture_meV_per_atom": -14}, "structure": {"cell": {"a": 8.953, "c": 5.957}, "sites": [["La", "8h", 0.1033, 0.3156, 0], ["Tc", "4e", 0, 0, 0.3166], ["O", "4d", 0, 0.5, 0.25], ["O", "16i", 0.0948, 0.8139, 0.2466]], "relaxed_in": "r²SCAN", "before_relaxation": {"source": "a guess, made by putting other elements into another crystal's structure, and relaxing or resizing it with learned potentials", "space_group": "I4/m", "cell": {"a": 8.882, "c": 6.005}, "sites": [["La", "8h", 0.1098, 0.3178, 0], ["Tc", "4e", 0, 0, 0.3187], ["O", "4d", 0, 0.5, 0.25], ["O", "16i", 0.0938, 0.8133, 0.2417]]}}, "notes_on_the_results": {"notes": ["Through its 8 O, La shares edges with 9 La and 2 Tc, and corners with 2 Tc. Through its 4 O, Tc shares edges with 4 La, and corners with 4 La.", "The relaxed crystal is itself among the listed phases, one built by analogy with a form of La₂ReO₅.", "No lower state came from starting with parallel or opposed spins.", "The band gap is indirect, from a point near k = (0.48, 0.48, 0.41) to Γ. The least direct gap lies at a point near k = (0, 0, 0.42). Here k is in the reciprocal axes of the conventional cell.", "At its size, the gap in r²SCAN is typically 20 to 40% too narrow, by our tests, and can be under half the real one."]}, "run_times": {"relaxation_and_ground_state": ["The learned potential PET-MAD, first guess at the structure, which DFT may not use (16 atoms): 10 s on 4 vCPUs (AMD EPYC).", "r²SCAN single point, 4 runs (16 atoms): from 9 s (45 k-points, light settings) to 19 s (45 k-points, spin-polarised, light settings) on 4 vCPUs, summing to 55 s.", "r²SCAN relaxation (16 atoms, 96 k-points, 6 steps): 8 s on 16 vCPUs (AMD EPYC).", "r²SCAN single point with band energies (16 atoms, 96 k-points, bands at 92 k-points): 11 s on 16 vCPUs (Intel Xeon).", "r²SCAN single point with band energies, 2 runs (16 atoms, 96 k-points): 20 s (bands at 36 k-points) and 20 s (bands at 17 k-points) on 4 vCPUs (Intel Xeon).", "Together these used 12 vCPU-minutes."]}}